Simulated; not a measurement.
{"formula": "LaCrTiO6", "space_group": "P-31c", "property": "magnetic ground state among collinear orders", "method": {"name": "r²SCAN+U (U = 1 eV on Cr and 1.4 eV on Ti)", "program": "dft", "known_error": "On oxides and halides with a U in our tests, it told rightly whether a magnet has a net moment or is an antiferromagnet in 158 of 184, missed measured ordered moments by 0.3 μB on average, and gave an order to 10 of 11 that really have none. Its competing phases and elements may have used any of our builds. Put on one zero, their energies agreed within 0.13 meV per atom in nine of ten, but about one magnetic run in fifty ended in another state."}, "notes": ["The moments are spins alone, and a site's is that within a sphere whose radius is about 0.4 of its atom's shortest bond."], "caution": "Some of these results are doubtful; see the notes after them.", "values": {"magnetic_order": "ferromagnetic", "kind_of_order_is_decided_in_this_method": true, "net_moment_μB_per_formula_unit": 1.0, "magnetisation_T": 0.1, "site_moments_μB": {"Cr": 0.99, "O": -0.03}, "list_of_orders": [{"order": "parallel spins", "energy_meV_per_magnetic_atom": 0}, {"order": "spins opposed in none of the Cr–Cr pairs at 5.05 Å and half at 5.92 Å", "energy_meV_per_magnetic_atom": 2.4}, {"order": "spins opposed in none of the Cr–Cr pairs at 5.05 Å and all at 5.92 Å", "energy_meV_per_magnetic_atom": 4.8}, {"order": "spins opposed in 2/3 of the Cr–Cr pairs at 5.05 Å and 1/3 at 5.92 Å", "energy_meV_per_magnetic_atom": 6.4}]}, "structure": {"cell": {"a": 5.046, "c": 10.311}, "sites": [["La", "2b", 0, 0, 0], ["Cr", "2c", "1/3", "2/3", 0.25], ["Ti", "2d", "2/3", "1/3", 0.25], ["O", "12i", 0.0126, 0.3864, 0.1468]], "relaxed_in": "r²SCAN+U (U = 1 eV on Cr and 1.4 eV on Ti)", "starting_structure": "a calculated one from the Open Quantum Materials Database"}, "ground_state": {"method": "r²SCAN+U", "program": "dft", "energy_above_hull_meV_per_atom": 115}, "notes_on_the_results": {"notes": ["By their coarse meshes of k-points, the list's energies can be several meV off.", "This is the lowest state found from 12 collinear starts. The list's distances and energies, per Cr, are from rougher runs with fewer k-points, on the structure relaxed from parallel spins. With the full k-points, and relaxed only where that promised a gain, the best other state lies 2.4 meV per Cr higher. The list leaves out further states, from +6.9 up.", "The electrons with a U may settle in several states, and this is the lowest that a search found in this cell.", "In our tests on oxides of tetravalent or pentavalent Cr, so narrow a gap in r²SCAN with a U was typically a quarter of HSE06's. So it may be several times too narrow, though the only one that we could set against measurement was too wide."]}}